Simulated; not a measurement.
{"formula": "CuCl", "space_group": "F-43m", "property": "relaxed structure and ground state", "method": {"name": "r²SCANh", "program": "dft", "in_general": "The crystal is relaxed with density functional theory in a plane-wave PAW code, using r²SCANh, a hybrid of r²SCAN with a tenth of exact exchange, with spin. DFT starts from a learned potential's guess (PET-MAD or PET-OMat) where that lies near the starting structure, and from the starting structure too where the guess goes far. A few collinear magnetic orders are tried wherever a moment survives, and the relaxation keeps the starting symmetry unless such an order lowers it. All this is at 0 K, for perfectly ordered crystals, without zero-point energy, spin–orbit coupling, a Hubbard U or long-range dispersion forces. Here r²SCAN relaxes each crystal first and searches its magnetic orders. r²SCANh then relaxes it again on a coarser k-mesh, and its energy is corrected to the usual mesh by the change that r²SCAN shows between the two. That leaves an error of about 2 meV per atom in an insulator, and up to 20 in a metal. Where both functionals give a crystal no moments and a gap of over 0.15 eV, and r²SCAN shows that the coarser mesh displaces its structure, that is corrected in the same way."}, "structure": {"cell": {"a": 5.375}, "sites": [["Cu", "4a", 0, 0, 0], ["Cl", "4c", 0.25, 0.25, 0.25]], "relaxed_in": "r²SCANh", "starting_structure": "a measured one from the Crystallography Open Database", "before_relaxation": {"space_group": "F-43m", "cell": {"a": 5.42}, "sites": [["Cu", "4a", 0, 0, 0], ["Cl", "4c", 0.25, 0.25, 0.25]]}}, "values": {"volume_Å3_per_atom": 19.41, "density_g_per_cm3": 4.23, "formation_energy_eV_per_atom": -0.648, "band_gap_eV": 1.9, "least_direct_gap_eV": 1.9, "magnetic_order": "none"}, "measured": ["Measured at an unlisted temperature: a = 5.420 Å (Hull and Keen, Physical Review B, 1994; COD 9013925). The relaxed volume is 2.5% smaller."], "notes_on_the_results": {"notes": ["Relaxed CuCl: space group F-43m, 2 atoms in the primitive cell, 19.41 Å³ per atom, 4.23 g/cm³", "Neighbours: Cu has 4 Cl at 2.33 Å [CuCl₄ tetrahedron]. Cl has 4 Cu at 2.33 Å. The shortest Cu–Cu distance is 3.80 Å.", "Formation energy: −0.648 eV per atom, from fcc Cu (space group Fm-3m) and Cl₂ molecules.", "Magnetism: no moments. No lower state with moments came from a search in r²SCAN, or from a start with high spins in r²SCANh.", "r²SCAN had relaxed the crystal to 19.22 Å³ per atom.", "Band gap (r²SCANh): 1.90 eV, direct, at Γ. On this structure r²SCAN's gap is 0.95 eV, and direct."]}, "run_times": {"this_calculation": ["r²SCAN single point, 8 runs: from 1 s (2 atoms, 8×8×8 k-mesh, light settings) to 10 s (4 atoms, 256 k-points, spin-polarised, light settings) on 4 vCPUs, summing to 27 s.", "r²SCAN relaxation (2 atoms, 8×8×8 k-mesh, 4 steps): 6 s on 4 vCPUs (Intel Xeon).", "r²SCANh single point, 5 runs (2 atoms): from 3 s (7×7×7 k-mesh) to 15 s (6×6×6 k-mesh, spin-polarised) on 16 vCPUs (Intel Xeon), summing to 42 s.", "PBEsol+U single point (2 atoms, 4×4×4 k-mesh, spin-polarised): 1 s on 4 vCPUs (Intel Xeon).", "r²SCANh relaxation (2 atoms, 6×6×6 k-mesh, 4 steps): 36 s on 16 vCPUs (Intel Xeon).", "r²SCAN single point with band energies, 2 runs (2 atoms, 8×8×8 k-mesh): 1 s (bands at 2 k-points) and 3 s (bands at 108 k-points) on 4 vCPUs (Intel Xeon).", "Together these used 23 vCPU-minutes."]}}